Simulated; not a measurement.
{"formula": "La3AuGa3Ge2", "space_group": "P-62m", "property": "electric field gradients and quadrupole couplings", "method": {"name": "r²SCAN", "program": "dft", "known_error": "These runs use's own PAW data, which differ from the ground state's."}, "notes": ["The gradients are for atoms at rest. Vzz is the tensor's principal value of largest size. A coupling is the size of eQVzz/h, for the isotope's tabulated quadrupole moment Q (Stone, IAEA, INDC(NDS)-0833, 2021).", "Spin–orbit coupling is left out, which can move the gradients at and beside Au. In our tests it moved some heavy elements' by next to nothing, and Bi's in Bi₂Se₃ by over half."], "caution": "Some of these results are doubtful; see the notes after them.", "values": {"sites": {"La": {"Vzz_1e21_V_per_m2": 5.5, "asymmetry": 0.45, "isotope": "139La", "quadrupole_coupling_size_MHz": 27.4, "highest_NQR_line_MHz": 5.75}, "Au": {"Vzz_1e21_V_per_m2": -6.68, "asymmetry": 0.0, "Vzz_axis": "along c", "isotope": "197Au", "quadrupole_coupling_size_MHz": 88.3, "highest_NQR_line_MHz": 44.2}, "Ga": {"Vzz_1e21_V_per_m2": -4.03, "asymmetry": 0.61, "isotope": "69Ga", "quadrupole_coupling_size_MHz": 16.6, "highest_NQR_line_MHz": 8.82}, "Ge": {"Vzz_1e21_V_per_m2": -16.6, "asymmetry": 0.0, "isotope": "73Ge", "quadrupole_coupling_size_MHz": 78.7, "highest_NQR_line_MHz": 13.1}}}, "structure": {"cell": {"a": 7.397, "c": 4.418}, "sites": [["La", "3f", 0.4111, 0, 0], ["Au", "1a", 0, 0, 0], ["Ga", "3g", 0.7685, 0, 0.5], ["Ge", "2d", "1/3", "2/3", 0.5]], "relaxed_in": "r²SCAN", "starting_structure": "a guess, made by putting other elements into a known structure and scaling its cell"}, "ground_state": {"method": "r²SCAN", "program": "dft", "energy_above_hull_meV_per_atom": 147, "magnetic_order": "none"}, "notes_on_the_results": {"notes": ["By Löwdin's projections in the DFT code, Au's d orbitals hold 9.50 electrons, and dxy + dx²−y² − (dxz + dyz)/2 − dz² is +0.02, with z along the axis of Vzz. These counts move charge from anions to cations, so they compare only between sites with like neighbours, and to about 0.03 electron. A positive imbalance makes Vzz more positive, but uneven p orbitals, which aren't counted, often outweigh it.", "The gradient at Au is less sure than the known error says. Those of linear gold(I) were 11 to 38% too small, and those of square-planar gold(III) up to 1.9 mm/s off, most of all where the measured one is near zero.", "At La, Ga and Ge, a coarser mesh of k-points may change the gradient by up to a quarter, or by 0.04 × 10²¹ V/m² where it is small."]}, "run_times": {"this_property": ["r²SCAN single point with electric field gradients (9 atoms, 2,299 k-points): 67 s on 4 vCPUs (Intel Xeon).", "r²SCAN single point with electric field gradients on a coarser k-mesh as a check (9 atoms, 1,215 k-points): 64 s on 4 vCPUs (Intel Xeon).", "r²SCAN single point (9 atoms, 539 k-points): 33 s on 4 vCPUs (AMD EPYC).", "Together these used 11 vCPU-minutes."]}}